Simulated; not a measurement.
{"formula": "Ho3CuSiSe7", "space_group": "P6_3", "property": "effective masses", "method": {"name": "r²SCAN without spin–orbit coupling or phonons, as the bare bands' conductivity masses, averaged over each edge's carriers at 300 K", "program": "Our DFT code and BoltzTraP2 26.3.1", "known_error": "We have no test with 4f electrons in the core, and in our tests against HSE06 with spin–orbit coupling, r²SCAN's mean masses were 8% off for the electrons of 12 semiconductors and 13% off for the holes of nine, which were mostly too light."}, "notes": ["A carrier's mass is the harmonic mean over directions.", "The distance to the next band is the least at one k-point, among the states within 0.1 eV of the edge.", "Real 4f levels, which are left out, can lie within the gap, and then take the place of a band edge.", "Coordinates of k are in the reciprocal axes of the conventional cell.", "The remaining notes are on the crystal's structure and ground state.", "Ho is calculated as trivalent, with its 4f electrons held in the core, so their moment and levels are left out. Its PAW file is pslibrary's, regenerated with an added f projector that was set by agreement with VASP.", "r²SCAN puts Cu's and Ag's filled d levels too high, so such a compound's gap is typically 0.6 to 1.1 eV too narrow, and can close."], "values": {"electron_mass_mₑ": 0.76, "electron_masses_by_direction_mₑ": {"in the ab plane": 0.72, "along c": 0.85}, "electron_density_of_states_mass_mₑ": 1.1, "effective_density_of_conduction_states_at_300_K_per_cm3": 3e+19, "conduction_bottom_at": "K", "distance_to_the_next_conduction_band_eV": 0.42, "hole_mass_mₑ": 1.0, "hole_masses_by_direction_mₑ": {"in the ab plane": 0.73, "along c": 3.6}, "hole_density_of_states_mass_mₑ": 1.8, "effective_density_of_valence_states_at_300_K_per_cm3": 6e+19, "valence_top_at": "near k = (0, 0, 0.29)", "distance_to_the_next_valence_band_eV": 0.0}, "structure": {"cell": {"a": 10.226, "c": 6.039}, "sites": [["Ho", "6c", 0.1373, 0.357, 0], ["Cu", "2a", 0, 0, 0.4378], ["Si", "2b", "1/3", "2/3", 0.5903], ["Se", "2b", "1/3", "2/3", 0.2162], ["Se", "6c", 0.0996, 0.5762, 0.7439], ["Se", "6c", 0.1034, 0.2617, 0.4575]], "relaxed_in": "r²SCAN", "starting_structure": "a calculated one from the Materials Project"}, "ground_state": {"method": "r²SCAN", "program": "our DFT code", "energy_above_hull_meV_per_atom": 8, "magnetic_order_without_4f_moments": "none"}, "run_times": {"this_property": ["Our DFT code, r²SCAN single point with band energies, 6 runs (24 atoms, 36 k-points): from 18 s (bands at 16 k-points) to 3.3 min (bands at 320 k-points) on 16 vCPUs (AMD EPYC), summing to 10 min.", "BoltzTraP2, band interpolation and Boltzmann transport (24 atoms, 6 bands, 323 irreducible k-points): 12 s on 4 vCPUs (AMD EPYC).", "Together these used 2.7 vCPU-hours."]}}